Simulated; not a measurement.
{"formula": "SrNi4Ge4", "space_group": "I4/m", "property": "orbital make-up of the electronic states", "method": {"name": "r²SCAN, with Löwdin's projections of the states", "program": "our DFT code", "known_error": "In our tests on 61 crystals, our DFT code and VASP agreed within 0.05 eV on a centre and 1 point on a share nine times in ten, but another choice of orbitals often changes a share by 10 to 60% of itself, and typically moves a centre by 0.1 eV, or by 0.3 for an early metal's d and 0.7 for a metal's p."}, "notes": ["Our DFT code projects the states on free atoms' orbitals, made orthogonal by Löwdin's method, and our own script averages over energy, so counts and shares are approximate.", "A shell's centre is the mean energy of the middle 80% of its filled states, over all its element's atoms, and its marks are the means around their 10% and 90% points. Its count includes its share of the bonds, so a formally empty shell has one too.", "Energies are from the Fermi level, and states are counted down to −12 eV, or −17 for Ge 4s and Ge 4p. A shell may have gaps between its marks, so its centre is a mean and needn't be a level. Weight in a distant band can pull a mark far out, and the centre too.", "Densities of states are of both spins, and are converged to about 5%, except beside narrow peaks and in dips. Those at the Fermi level are averaged over about 0.1 eV, so beside a steep edge they take in its tail.", "The rest of the states lies in shells that aren't named, such as most elements' outer s, or in no orbital, as between the atoms. Most metals' empty p shells aren't projected on, so their neighbours' counts and shares take in part of that weight.", "The empty d shell of Sr is projected on for the shares, and not for the counts.", "The d shell of Sr is wide enough to take in part of the neighbours' states, so its weight at the Fermi level can be too high."], "structure": {"cell": {"a": 8.171, "c": 4.46}, "sites": [["Sr", "2a", 0, 0, 0], ["Ni", "8h", 0.1869, 0.3303, 0], ["Ge", "8h", 0.1277, 0.6129, 0]], "relaxed_in": "r²SCAN", "starting_structure": "a calculated one from the Alexandria database"}, "values": {"filled_shells": {"Ni 3d": {"electrons_per_atom": 9.0, "centre_eV": -2.43, "lower_mark_eV": -3.9, "upper_mark_eV": -1.5}, "Ge 4s": {"electrons_per_atom": 1.5, "centre_eV": -9.41, "lower_mark_eV": -12.4, "upper_mark_eV": -4.5}, "Ge 4p": {"electrons_per_atom": 3.0, "centre_eV": -4.17, "lower_mark_eV": -8.3, "upper_mark_eV": -1.3}}, "states_at_the_fermi_level_per_eV_per_atom": 0.16, "mean_states_per_eV_per_atom_in_ranges_from_the_fermi_level": {"−1.5 to 0 eV": 0.39, "−0.3 to 0 eV": 0.12, "0 to 0.3 eV": 0.36, "0 to 1.5 eV": 0.42}, "shares_at_the_fermi_level_percent": {"Ni 3d": 36, "Ge 4p": 33, "Sr 4d": 16, "Ge 4s": 4, "the rest": 11}, "states_at_the_fermi_level_per_eV_per_atom_of_its_element": {"Sr 4d": 0.23, "Ni 3d": 0.13, "Ge 4s": 0.014, "Ge 4p": 0.12}}, "ground_state": {"method": "r²SCAN", "program": "our DFT code", "energy_above_hull_meV_per_atom": 92, "magnetic_order": "none"}, "notes_on_the_results": {"notes": ["Within 1.5 eV of the Fermi level the density of states, per eV and atom and averaged over about 0.1 eV, is highest (1.28) at the lower end of that range. Within 1.5 eV of the Fermi level it is lowest (0.12) at −0.10 eV."]}, "run_times": {"this_property": ["Our DFT code, r²SCAN single point with density of states, 2 runs (9 atoms, 9×9×9 k-mesh, 17×17×17 k-mesh for the density of states): 31 to 68 s each on 16 vCPUs.", "Of these, the runs added for the analysis of the shells (methods run: r²SCAN) used 8.3 vCPU-minutes.", "Of these, the runs added for the analysis of the Fermi level (methods run: r²SCAN) used 18 vCPU-minutes.", "A calculation may also rest on runs that weren't added for it."]}}